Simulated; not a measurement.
{"formula": "CsSc(SeO3)2", "space_group": "Pnma", "property": "an insulator's quasiparticle gap, as photoemission measures it", "method": {"name": "G₀W₀, starting from the crystal as relaxed in r²SCAN", "program": "dft", "settings": {"start": "HSE06"}, "as_run": ["G₀W₀ from HSE06, by the DFT code, on the structure that r²SCAN relaxed in the DFT code, with the screening's full dependence on frequency and without spin–orbit coupling or phonons."], "by_quantity": ["band gap, least direct gap: G₀W₀ from HSE06"], "in_general": "One step of many-body perturbation theory corrects a starting functional's band edges for screened exchange and correlation. Excitons, phonons and spin–orbit coupling, which usually lower absorption edges, are left out. Started from r²SCAN it averaged 0.1 eV above 24 simple solids' measured gaps, and started from HSE06 0.3, scattering by 0.2. From r²SCAN, shallow filled d levels left gaps too narrow, by 1.4 eV in CuCl and 0.5 in ZnO, probably partly because our basis is incomplete. The DFT code calculates the quasiparticle levels. Our own scripts extrapolate them in plane waves and k-points, interpolate the corrections onto the crystal's denser bands, and for heavy atoms may estimate spin–orbit coupling from its effect in r²SCAN."}, "notes": ["G₀W₀ from HSE06, by the DFT code, on the structure that r²SCAN relaxed in the DFT code, with the screening's full dependence on frequency and without spin–orbit coupling or phonons."], "caution": "Some of these results are doubtful; see the notes after them.", "structure": {"cell": {"a": 17.629, "b": 5.629, "c": 7.015}, "sites": [["Cs", "4c", 0.1064, 0.25, 0.1299], ["Sc", "4c", 0.3705, 0.25, 0.1465], ["Se", "4c", 0.0314, 0.25, 0.6091], ["Se", "4c", 0.2505, 0.25, 0.5844], ["O", "4c", 0.315, 0.25, 0.405], ["O", "4c", 0.4348, 0.25, 0.8848], ["O", "8d", 0.0524, 0.0139, 0.7518], ["O", "8d", 0.1953, 0.0164, 0.5209]], "relaxed_in": "r²SCAN", "starting_structure": "a measured one from the Crystallography Open Database"}, "values": {"band_gap_by_G₀W₀_from_HSE06_in_eV": 7.55, "least_direct_gap_by_G₀W₀_from_HSE06_in_eV": 7.59, "excess_of_the_least_direct_gap_over_the_band_gap_by_G₀W₀_from_HSE06_in_eV": 0.04}, "notes_on_the_results": {"notes": ["Band gap by G₀W₀: 7.55 eV, indirect, from a point near k = (0, 0.24, 0.29) to the zone-boundary point k = (0, 0.5, 0.5). The least direct gap is 7.59 eV, at the zone-boundary point k = (0, 0.5, 0.5). Other k-points, in another valley or along a flat band, lie so near an edge in energy that whether the gap is direct is too close to tell. Taken at face value, the valence band is 0.01 eV lower at a point near k = (0, 0, 0.33) than at a point near k = (0, 0.24, 0.29), and the conduction band is 0.06 eV higher at Γ than at the zone-boundary point k = (0, 0.5, 0.5). Here k is in the reciprocal axes of the conventional cell.", "In HSE06, G₀W₀'s two edge states lie 5.86 eV apart. With bare exact exchange in place of HSE06's exchange and correlation they would lie 14.2 eV apart, so screening takes back 6.7 eV. The quasiparticles' weights Z are 0.81 at the top and 0.84 at the bottom.", "Convergence: 12 k-points, with the screening and the empty bands cut off at 100 eV, give an unconverged 7.30 eV. Extrapolating the mesh, from 6 and 12 points, changes that by −0.02 eV. Extrapolating the basis, by runs with harder PAW files and cutoffs of up to 260 eV on a coarser mesh, from r²SCAN, and by a remainder that is fitted to higher cutoffs in small cells, changes it by +0.27 eV. An edge lies between the mesh's points, where the correction is interpolated. The numerical error is about ±0.08 eV, mostly from the basis.", "Spin–orbit coupling changes r²SCAN's gap by under 0.02 eV."], "on_the_method": {"caveats": ["An edge lies between the mesh's points, where the correction is interpolated. The numerical error is about ±0.08 eV, mostly from the basis."], "uncertainty_of_the_calculation": {"band gap": "0.08 eV"}}}, "run_times": {"this_calculation": ["G₀W₀@HSE06 quasiparticle energies with their ground state (40 atoms, 6 k-points, 1,757 bands, 100 eV screening cutoff): 2.5 min on 16 vCPUs (AMD EPYC).", "G₀W₀@HSE06 quasiparticle energies with their ground state (40 atoms, 12 k-points, 1,757 bands, 100 eV screening cutoff): 85 s on 60 vCPUs (AMD EPYC).", "G₀W₀@r²SCAN quasiparticle energies with their ground state (40 atoms, 2 k-points, 1,757 bands, 100 eV screening cutoff): 2.4 min on 4 vCPUs (Intel Xeon).", "G₀W₀@r²SCAN quasiparticle energies with their ground state (40 atoms, 2 k-points, 1,877 bands, 105 eV screening cutoff): 71 s on 16 vCPUs (AMD EPYC).", "G₀W₀@r²SCAN quasiparticle energies with their ground state, 2 runs (40 atoms, 2 k-points): 2.3 min (3,527 bands, 165 eV screening cutoff) and 3.4 min (6,804 bands, 260 eV screening cutoff) on 60 vCPUs (AMD EPYC).", "r²SCAN single point with band energies (40 atoms, 16 k-points, bands at 5 k-points): 9 s on 16 vCPUs (AMD EPYC).", "r²SCAN single point with band energies (40 atoms, 16 k-points, bands at 3 k-points): 33 s on 4 vCPUs (Intel Xeon).", "r²SCAN+SOC single point with band energies (40 atoms, 16 k-points, with a search for the band edges over many further k-points): 1.8 min on 16 vCPUs (Intel Xeon).", "Together these used 8.8 vCPU-hours."]}}